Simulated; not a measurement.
{"formula": "SrAuGa4", "space_group": "Cmcm", "property": "orbital make-up of the electronic states", "method": {"name": "r²SCAN, with Löwdin's projections of the states", "program": "our DFT code", "known_error": "In our tests on 61 crystals, our DFT code and VASP agreed within 0.05 eV on a centre and 1 point on a share nine times in ten, but another choice of orbitals often changes a share by 10 to 60% of itself, and typically moves a centre by 0.1 eV, or by 0.3 for an early metal's d and 0.7 for a metal's p."}, "notes": ["Our DFT code projects the states on free atoms' orbitals, made orthogonal by Löwdin's method, and our own script averages over energy, so counts and shares are approximate.", "A shell's centre is the mean energy of the middle 80% of its filled states, over all its element's atoms, and its marks are the means around their 10% and 90% points. Its count includes its share of the bonds, so a formally empty shell has one too.", "Energies are from the Fermi level, and states are counted down to −12 eV, or −17 for Ga 4s and Ga 4p. A shell may have gaps between its marks, so its centre is a mean and needn't be a level. Weight in a distant band can pull a mark far out, and the centre too.", "Densities of states are of both spins, and are converged to about 5%, except beside narrow peaks and in dips. Those at the Fermi level are averaged over about 0.1 eV, so beside a steep edge they take in its tail.", "The rest of the states lies in shells that aren't named, such as most elements' outer s, or in no orbital, as between the atoms. Most metals' empty p shells aren't projected on, so their neighbours' counts and shares take in part of that weight.", "The empty d shell of Sr is projected on for the shares, and not for the counts.", "The d shell of Sr is wide enough to take in part of the neighbours' states, so its weight at the Fermi level can be too high.", "These states are calculated without spin–orbit coupling, which would split Au 5d."], "values": {"filled_shells": {"Au 5d": {"electrons_per_atom": 9.5, "centre_eV": -5.65, "lower_mark_eV": -6.9, "upper_mark_eV": -4.1}, "Ga 4s": {"electrons_per_atom": 1.3, "centre_eV": -6.0, "lower_mark_eV": -9.5, "upper_mark_eV": -1.8}, "Ga 4p": {"electrons_per_atom": 2.2, "centre_eV": -3.32, "lower_mark_eV": -7.9, "upper_mark_eV": -0.7}}, "states_at_the_fermi_level_per_eV_per_atom": 0.24, "mean_states_per_eV_per_atom_in_ranges_from_the_fermi_level": {"−1.5 to 0 eV": 0.37, "−0.3 to 0 eV": 0.26, "0 to 0.3 eV": 0.26, "0 to 1.5 eV": 0.33}, "shares_at_the_fermi_level_percent": {"Ga 4p": 58, "Ga 4s": 18, "Sr 4d": 15, "Au 5d": 5, "the rest": 5}, "states_at_the_fermi_level_per_eV_per_atom_of_its_element": {"Sr 4d": 0.21, "Au 5d": 0.066, "Ga 4s": 0.064, "Ga 4p": 0.21}}, "structure": {"cell": {"a": 4.443, "b": 15.958, "c": 6.882}, "sites": [["Sr", "4c", 0, 0.3743, 0.25], ["Au", "4c", 0, 0.7208, 0.25], ["Ga", "4a", 0, 0, 0], ["Ga", "4c", 0, 0.561, 0.25], ["Ga", "8f", 0, 0.1739, 0.0544]], "relaxed_in": "r²SCAN", "starting_structure": "a calculated one from the Alexandria database"}, "ground_state": {"method": "r²SCAN", "program": "our DFT code", "energy_above_hull_meV_per_atom": 112, "magnetic_order": "none"}, "notes_on_the_results": {"notes": ["Within 1.5 eV of the Fermi level the density of states, per eV and atom and averaged over about 0.1 eV, is highest (0.52) at −1.20 eV. Within 1.5 eV of the Fermi level it is lowest (0.24) at the Fermi level."]}, "run_times": {"this_property": ["Our DFT code, r²SCAN single point with density of states, 2 runs (12 atoms, 320 k-points, 2,250-point k-mesh for the density of states): 29 to 38 s each on 16 vCPUs (AMD EPYC).", "Of these, the runs added for the analysis of the shells (methods run: r²SCAN) used 10 vCPU-minutes.", "Of these, the runs added for the analysis of the Fermi level (methods run: r²SCAN) used 7.7 vCPU-minutes.", "A calculation may also rest on runs that weren't added for it."]}}